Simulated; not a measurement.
{"formula": "RbNdMo2O8", "space_group": "Pbcn", "property": "point defect", "of": {"defect": "Mo vacancy"}, "method": {"name": "r²SCAN supercell at one k-point, searched from several starting structures in PBEsol, corrected for its size, and set against HSE06's band edges", "program": "VASP 6.6.1, with our DFT code for the band edges and the permittivity, and pydefect 0.10.1 for the correction"}, "notes": ["Only the nearest neighbours are listed, so longer bonds may be left out.", "The remaining notes are on the crystal's structure and ground state.", "Nd is calculated as trivalent, with its 4f electrons held in the core, so their moment and levels are left out. Its PAW file is pslibrary's, regenerated with an added f projector that was set by agreement with VASP.", "The gap in r²SCAN is usually too narrow, but the 4f levels that are left out, above all Pr's and Tb's, can really lie inside a wide gap, and make the real one narrower still."], "caution": "Some of these results are doubtful; see the notes after them.", "values": {"stable_charges": null, "transition_levels": null, "formation_energy_with_fermi_level_at_valence_band_top_eV": null, "formation_energy_with_fermi_level_in_mid_gap_eV": null}, "structure": {"cell": {"a": 5.184, "b": 19.056, "c": 8.261}, "sites": [["Rb", "4c", 0, 0.2299, 0.25], ["Nd", "4c", 0, 0.9933, 0.25], ["Mo", "8d", 0.0197, 0.3995, 0.5158], ["O", "8d", 0.1034, 0.3156, 0.9748], ["O", "8d", 0.2348, 0.4091, 0.683], ["O", "8d", 0.2205, 0.4015, 0.3431], ["O", "8d", 0.2452, 0.4629, 0.0011]], "relaxed_in": "r²SCAN", "starting_structure": "a measured one from the Crystallography Open Database"}, "ground_state": {"method": "r²SCAN", "program": "our DFT code", "energy_above_hull_meV_per_atom": 0, "magnetic_order_without_4f_moments": "none"}, "notes_on_the_results": {"notes": ["Charges from +2 to −6 were calculated, in a supercell of 96 atoms whose images lie 9.8 Å apart. There, at one mean-value k-point, away from Γ, VASP relaxed 49 defect structures with PBEsol, and then, with r²SCAN, the best at each charge that the defect held. A relaxation stops, often at its first step in the second functional, once it is predicted to gain under 4 meV more in the first or 8 meV in the second, and that gain is counted. One that runs out of steps may have up to 50 meV left. The size correction (after Kumagai and Oba) uses a static permittivity taken as 6.3 to 10.4 by axis. In our DFT code's perturbation theory with r²SCAN a polar vibration is too near zero in frequency to fix the permittivity, and that vibration is taken as real and very soft.", "The band edges are HSE06's, by our DFT code, 5.1 eV apart. Aligned by the mean electrostatic potential, HSE06's valence-band top lies 0.70 eV below r²SCAN's, and its conduction-band bottom 0.36 eV above r²SCAN's, whose gap is 4.07 eV with the supercell's settings. The 4f electrons of Nd are held in the core, so any band edge, level or trapping that they would bring is left out. Unless it is said below, a deep level stays put while those edges move, so its depth changes by that edge's shift.", "The defect's levels aren't settled, since at a charge of +2, −4 and −6 a run didn't finish or didn't settle.", "The study goes on without counting those runs of the defect, so none of the numbers below is settled. That leaves no calculated state at a charge of +2 and −6, though one there may be stable. It may lie far lower, so any formation energy below may be far too high, and any charge beyond those that were calculated is a guess. As the Fermi level rises through the gap, the defect's charge goes from +1 to −1, then −4. (+1/−1) lies 2.34 eV above the valence-band top and 2.79 eV below the conduction-band bottom. It takes more than one electron at once (negative U), and there the charge 0 lies 0.29 eV higher. (−1/−4) lies 3.13 eV above the valence-band top and 2.00 eV below the conduction-band bottom. It takes more than one electron at once (negative U), and there the charge −2 lies 0.91 eV higher and −3 lies 0.27 eV higher.", "At a charge of −4, one O atom nearby moves 1.8 Å away from the site, and then has 1 Mo at 1.75 Å, while 3 other O atoms move 0.9 to 1.5 Å, and two O have formed a bond of 1.47 Å. At a charge of −1, with one unpaired electron and 96% of the atoms' spin on three O, one O atom nearby moves 1.7 Å, into the empty site, and then has 2 O at 1.35 Å. At a charge of +1, with one unpaired electron and 90% of the atoms' spin on two O, one O atom nearby moves 2.2 Å, into the empty site, and then has 1 O at 1.34 Å, while one other O atom moves 1.4 Å towards the site, and 4 atoms have between them formed 2 O–O bonds of 1.29 to 1.34 Å.", "Formation energy, not settled: 5.64 eV with the Fermi level in mid-gap (3.53 eV at the valence-band top and −2.92 eV at the conduction-band bottom), under the conditions of growth that favour the defect most, with a chemical potential, counted from the element at 0 K, of −6.10 eV for Mo, in equilibrium with O₂ gas at 1000 K and 1 bar, solid Rb₂MoO₄ from the Materials Project and solid Nd₂MoO₆ from the Materials Project. Under the conditions that favour it least, it costs 5.69 eV more. Where the energy is below zero, the defect would form until it had moved the Fermi level.", "At a charge of 0 the defect can capture a hole from the valence-band top, which frees 2.63 eV. Its luminescence isn't settled, since its levels aren't, so these numbers are only for information. The atoms then rearrange, by 17.5 amu^½ Å in mass-weighted distance, and give 1.48 eV to phonons, so the emission peaks at 1.15 eV. Of that relaxation, 0.16 eV is the correction for the cell's size, mostly for the ions' polarisation beyond it. The motion and its forces are only those within the cell. An atom moves by 1.5 Å or more, so that distance is too long if a like site lies nearer. By the forces that set off that motion, the phonons' mean energy is 45 meV, and so the Huang–Rhys factor is 33. That makes the band 0.61 eV wide at half its height in the cold, and 0.73 eV at 300 K. The two states' parabolas cross 0.22 eV up, which is the classical barrier to capture without light. Any error in HSE06's gap passes into these energies. This capture is at the level (+1/0), 2.63 eV above the valence-band top and 2.50 eV below the conduction-band bottom. That isn't among the levels above, since the state at a charge of 0 misses being stable by 0.29 eV where it comes nearest. In that state, one O atom nearby moves 2.4 Å, into the empty site, and then has 1 O at 1.38 Å, while one other O atom moves 1.5 Å, and 4 atoms have between them formed 2 O–O bonds of 1.35 to 1.38 Å.", "At a charge of +2, −3, −4 and −6 at least one starting structure didn't settle, or rearranged the whole cell, and is left out. At a charge of −4 or above, the vacancy's holes can bond the anions around it in many ways. So further starting structures brought those anions together, or moved one towards the empty site. The most promising new structures, if any, were also relaxed in r²SCAN, and count where it finds them clearly lower. A still lower one isn't ruled out."], "on_the_method": {"known_error": "This sort of defect wasn't checked systematically, but donors' levels deeper than 0.1 eV were 0.4 eV from measured ones on average, and anion vacancies' 0.6 eV; formation energies were 0.5 eV off for Schottky and Frenkel pairs, nearly all in halides, and a like calculation of neutral oxygen vacancies was 0.8 eV off."}}, "run_times": {"this_property": ["Our DFT code, r²SCAN single point (48 atoms, 12 k-points): 31 s on 4 vCPUs (AMD EPYC).", "Our DFT code, HSE06 single point with band energies (48 atoms, 8 k-points, bands at 1 k-point): 2.8 min on 32 vCPUs (AMD EPYC).", "Our DFT code, r²SCAN single point with band energies (48 atoms, 24 k-points, bands at 4 k-points): 17 s on 16 vCPUs (AMD EPYC).", "Our DFT code, r²SCAN DFPT Γ-point phonons, permittivity and Born charges with their ground state (48 atoms, 12 k-points): 29 min on 16 vCPUs (AMD EPYC).", "pydefect, finite-size charge corrections, 41 runs: 2 to 4 s each on 4 vCPUs, summing to 1.9 min.", "Its runs, timed or not, include those on the perfect crystal, and any on an element, but not those behind its hull of competing phases."]}}